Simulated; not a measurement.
{"formula": "CaAu2Bi", "space_group": "Fm-3m", "property": "orbital make-up of the electronic states", "method": {"name": "r²SCAN, with Löwdin's projections of the states", "program": "our DFT code", "known_error": "In our tests on 61 crystals, our DFT code and VASP agreed within 0.05 eV on a centre and 1 point on a share nine times in ten, but another choice of orbitals often changes a share by 10 to 60% of itself, and typically moves a centre by 0.1 eV, or by 0.3 for an early metal's d and 0.7 for a metal's p."}, "notes": ["Our DFT code projects the states on free atoms' orbitals, made orthogonal by Löwdin's method, and our own script averages over energy, so counts and shares are approximate.", "A shell's centre is the mean energy of the middle 80% of its filled states, over all its element's atoms, and its marks are the means around their 10% and 90% points. Its count includes its share of the bonds, so a formally empty shell has one too.", "Energies are from the Fermi level, and states are counted down to −12 eV, or −17 for Bi 6s and Bi 6p. A shell may have gaps between its marks, so its centre is a mean and needn't be a level. Weight in a distant band can pull a mark far out, and the centre too.", "Densities of states are of both spins, and are converged to about 5%, except beside narrow peaks and in dips. Those at the Fermi level are averaged over about 0.1 eV, so beside a steep edge they take in its tail.", "The rest of the states lies in shells that aren't named, such as most elements' outer s, or in no orbital, as between the atoms. Most metals' empty p shells aren't projected on, so their neighbours' counts and shares take in part of that weight.", "The empty d shell of Ca is projected on for the shares, and not for the counts.", "The d shell of Ca is wide enough to take in part of the neighbours' states, so its weight at the Fermi level can be too high.", "These states are calculated without spin–orbit coupling, which would split Au 5d and Bi 6p."], "structure": {"cell": {"a": 7.174}, "sites": [["Ca", "4a", 0, 0, 0], ["Au", "8c", 0.25, 0.25, 0.25], ["Bi", "4b", 0.5, 0.5, 0.5]], "relaxed_in": "r²SCAN", "starting_structure": "a calculated one from the Alexandria database"}, "values": {"filled_shells": {"Au 5d": {"electrons_per_atom": 9.8, "centre_eV": -4.48, "lower_mark_eV": -5.3, "upper_mark_eV": -3.5}, "Bi 6s": {"electrons_per_atom": 1.9, "centre_eV": -11.24, "lower_mark_eV": -12.0, "upper_mark_eV": -5.0}, "Bi 6p": {"electrons_per_atom": 3.8, "centre_eV": -3.37, "lower_mark_eV": -6.1, "upper_mark_eV": -0.5}}, "states_at_the_fermi_level_per_eV_per_atom": 0.5, "mean_states_per_eV_per_atom_in_ranges_from_the_fermi_level": {"−1.5 to 0 eV": 0.36, "−0.3 to 0 eV": 0.43, "0 to 0.3 eV": 0.53, "0 to 1.5 eV": 0.37}, "shares_at_the_fermi_level_percent": {"Bi 6p": 37, "Ca 3d": 17, "Au 5d": 9, "Bi 6s": 3, "the rest": 35}, "states_at_the_fermi_level_per_eV_per_atom_of_its_element": {"Ca 3d": 0.34, "Au 5d": 0.09, "Bi 6s": 0.051, "Bi 6p": 0.74}}, "ground_state": {"method": "r²SCAN", "program": "our DFT code", "energy_above_hull_meV_per_atom": 111, "magnetic_order": "none"}, "notes_on_the_results": {"notes": ["Within 1.5 eV of the Fermi level the density of states, per eV and atom and averaged over about 0.1 eV, is highest (0.58) at +1.40 eV. Within 1.5 eV of the Fermi level it is lowest (0.20) at +0.50 eV."]}, "run_times": {"this_property": ["Our DFT code, r²SCAN single point with density of states, 2 runs (4 atoms, 9×9×9 k-mesh, 16×16×16 k-mesh for the density of states): 11 to 12 s each on 4 vCPUs (AMD EPYC).", "Of these, the runs added for the analysis of the shells (methods run: r²SCAN) used 48 vCPU-seconds.", "Of these, the runs added for the analysis of the Fermi level (methods run: r²SCAN) used 44 vCPU-seconds.", "A calculation may also rest on runs that weren't added for it."]}}